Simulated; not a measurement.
{"formula": "SrCoZnP", "space_group": "P4/nmm", "property": "band gap", "method": {"name": "HSE06, without phonons or spin–orbit coupling", "program": "dft", "known_error": "In our tests HSE06 closed several narrow gaps, of up to 0.3 eV, and an optical one of 0.75 eV. A zero can also be false where the real crystal has a lower symmetry."}, "notes": ["The run keeps the crystal's symmetry, so it could miss a gap that needs orbitals or charges to order.", "The remaining notes are on the crystal's structure and ground state.", "r²SCAN puts the magnetic metals Cr, Fe and Co too low in energy beside many of their compounds, so one that has been made can seem unstable, most of all where that element is among its competing phases.", "r²SCAN+rVV10 can give a metal moments that are too large, or that the real one lacks, and can choose the wrong order."], "caution": "The crystal's structure or ground state is in some doubt; see the notes after the results.", "values": {"band_gap_eV": 0.0, "sizes_of_the_largest_moments_within_atomic_spheres_μB": {"Co": 0.81}}, "structure": {"origin_choice": 2, "cell": {"a": 3.767, "c": 11.125}, "sites": [["Sr", "2c", 0.25, 0.25, 0.2434], ["Co", "2a", 0.75, 0.25, 0], ["Zn", "2b", 0.75, 0.25, 0.5], ["P", "2c", 0.25, 0.25, 0.8978]], "relaxed_in": "r²SCAN+rVV10", "starting_structure": "a calculated one from the Alexandria database"}, "ground_state": {"method": "r²SCAN+rVV10", "program": "dft", "energy_above_hull_meV_per_atom": 142, "band_gap_eV": 0.0, "magnetic_order": "ferromagnetic", "kind_of_order_is_decided_in_this_method": false}, "notes_on_the_results": {"notes": ["Neither spin has a gap at the Fermi level in HSE06.", "The remaining notes are on the crystal's structure and ground state.", "The magnetic order is undecided, since the lowest states are too close to rank with confidence."]}, "run_times": {"this_property": ["HSE06 single point with band energies (8 atoms, 147 k-points, bands at 10 k-points, spin-polarised): 47 s on 16 vCPUs (AMD EPYC).", "HSE06 single point (8 atoms, 147 k-points, spin-polarised): 32 s on 16 vCPUs (AMD EPYC).", "Together these used 21 vCPU-minutes."]}}